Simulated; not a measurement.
{"formula": "BaTiO3", "space_group": "Amm2", "property": "surface energy and band edges", "of": {"face": "(2 1 1)", "terminations": ["half a plane of BaO, with TiO2 at 0.91 Å beneath it as cut", "half a plane of BaO, with TiO2 at 0.88 Å beneath it as cut"]}, "method": {"name": "r²SCAN on a slab", "program": "dft"}, "notes": ["Those differ slightly, which adds to the error of any difference between the runs, and can by itself fail a check.", "The cut leaves half of one plane on each side, and a face that ends in a whole plane can have very different values.", "The cut breaks 27.3 Ba–O (2.77 to 2.98 Å) and 8.2 Ti–O (1.85 to 2.21 Å) bonds per nm², for the two new faces together.", "The slab's two sides differ, so its energy and stress are their means, and any pair of numbers is in the order of the terminations.", "The slab is bare and stoichiometric. A learned potential (PET-OMat) chose its cut.", "The remaining notes are on the crystal's structure and ground state.", "The gap in r²SCAN is typically 20 to 30% too narrow, by our tests."], "caution": "Some of these results are doubtful; see the notes after them.", "structure": {"cell": {"a": 3.963, "b": 5.716, "c": 5.749}, "sites": [["Ba", "2a", 0, 0, 0], ["Ti", "2b", 0.5, 0, 0.4844], ["O", "2a", 0, 0, 0.5181], ["O", "4e", 0.5, 0.243, 0.2713]], "relaxed_in": "r²SCAN", "starting_structure": "a measured one from the Crystallography Open Database", "slab": {"atoms": 90, "thickness_A": 16.0, "surface_cell": {"a": 8.11, "b": 9.02, "gamma": 89.7}}}, "values": {"mean_surface_energy_J_per_m2": null, "ionisation_energy_eV": null, "electron_affinity_eV": null}, "ground_state": {"method": "r²SCAN", "program": "dft", "energy_above_hull_meV_per_atom": 0, "magnetic_order": "none"}, "notes_on_the_results": {"notes": ["As cut, the slab has an electric field inside, from a polar cut or from charge that passes between its sides, and it wasn't relaxed. Another termination of this face needn't have one. Such a field tilts a slab's levels, and makes its energy depend on its thickness. So its figures are unreliable, and none is given as a value."], "on_the_method": {"known_error": "None applies, since it gives no value."}}, "run_times": {"this_property": ["The learned potential PET-OMat, first guess at the structure, which DFT may not use (5 atoms): 9 s on 4 vCPUs (AMD EPYC).", "The learned potential PET-OMat, screening and relaxations of candidate slabs, 4 runs (at most 128 atoms): from 31 s (1 face) to 2.4 min (12 faces) on 16 vCPUs, summing to 4.2 min.", "r²SCAN single point, 14 runs: from 4 s (5 atoms, 175 k-points) to 68 s (35 atoms, 24 k-points, cell with vacuum) on 4 vCPUs (AMD EPYC), summing to 5.5 min.", "r²SCAN single point, 5 runs: from 19 s (40 atoms, 15 k-points, cell with vacuum) to 4.5 min (90 atoms, 42 k-points, cell with vacuum) on 16 vCPUs (AMD EPYC), summing to 7.0 min.", "r²SCAN relaxation in a fixed cell, 6 runs (cell with vacuum): from 14 s (20 atoms, 16 k-points, 6 steps) to 41 s (60 atoms, 8 k-points, 7 steps) on 16 vCPUs (AMD EPYC), summing to 2.3 min.", "r²SCAN single point with band energies, 3 runs (cell with vacuum): from 26 s (30 atoms, 25 k-points, bands at 34 k-points) to 81 s (60 atoms, 15 k-points, bands at 35 k-points) on 16 vCPUs (AMD EPYC), summing to 2.8 min.", "r²SCAN single point with band energies, 2 runs (5 atoms, bands at 1 k-point): 4 s (108 k-points) and 5 s (128 k-points) on 4 vCPUs (AMD EPYC).", "HSE06 single point with band energies (5 atoms, 128 k-points, bands at 1 k-point): 9 s on 16 vCPUs (AMD EPYC).", "HSE06 single point, 3 runs (cell with vacuum): from 46 s (20 atoms, 9 k-points) to 3.9 min (40 atoms, 6 k-points) on 16 vCPUs (AMD EPYC), summing to 8.0 min.", "r²SCAN single point, 2 runs (30 atoms, cell with vacuum): 32 s (30 k-points) and 1.9 min (196 k-points) on 16 vCPUs (AMD EPYC).", "Together these used 7.5 vCPU-hours.", "These runs were for 5 cuts of its faces together."]}}